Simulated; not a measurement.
{"formula": "Ni6AlAs", "space_group": "P4/mmm", "property": "orbital make-up of the electronic states", "method": {"name": "r²SCAN, with Löwdin's projections of the states", "program": "our DFT code", "known_error": "In our tests on 61 crystals, our DFT code and VASP agreed within 0.05 eV on a centre and 1 point on a share nine times in ten, but another choice of orbitals often changes a share by 10 to 60% of itself, and typically moves a centre by 0.1 eV, or by 0.3 for an early metal's d and 0.7 for a metal's p."}, "notes": ["Our DFT code projects the states on free atoms' orbitals, made orthogonal by Löwdin's method, and our own script averages over energy, so counts and shares are approximate.", "A shell's centre is the mean energy of the middle 80% of its filled states, over all its element's atoms, and its marks are the means around their 10% and 90% points. Its count includes its share of the bonds, so a formally empty shell has one too.", "Energies are from the Fermi level, and states are counted down to −12 eV, or −17 for Al 3p, As 4s and As 4p. A shell may have gaps between its marks, so its centre is a mean and needn't be a level. Weight in a distant band can pull a mark far out, and the centre too.", "Densities of states are of both spins, and are converged to about 5%, except beside narrow peaks and in dips. Those at the Fermi level are averaged over about 0.1 eV, so beside a steep edge they take in its tail.", "The rest of the states lies in shells that aren't named, such as most elements' outer s, or in no orbital, as between the atoms. Most metals' empty p shells aren't projected on, so their neighbours' counts and shares take in part of that weight."], "caution": "The crystal's structure or ground state is in some doubt; see the notes after the results.", "structure": {"cell": {"a": 5.001, "c": 3.524}, "sites": [["Ni", "2e", 0, 0.5, 0.5], ["Ni", "4j", 0.2488, 0.2488, 0], ["Al", "1b", 0, 0, 0.5], ["As", "1d", 0.5, 0.5, 0.5]], "relaxed_in": "r²SCAN", "starting_structure": "a calculated one from the Alexandria database"}, "values": {"filled_shells": {"Ni 3d": {"electrons_per_atom": 8.9, "centre_eV": -2.03, "lower_mark_eV": -4.0, "upper_mark_eV": -0.7}, "Al 3p": {"electrons_per_atom": 2.4, "centre_eV": -4.39, "lower_mark_eV": -7.7, "upper_mark_eV": -1.9}, "As 4s": {"electrons_per_atom": 1.7, "centre_eV": -12.61, "lower_mark_eV": -13.9, "upper_mark_eV": -4.7}, "As 4p": {"electrons_per_atom": 3.6, "centre_eV": -5.83, "lower_mark_eV": -7.9, "upper_mark_eV": -2.9}}, "states_at_the_fermi_level_per_eV_per_atom": 0.56, "mean_states_per_eV_per_atom_in_ranges_from_the_fermi_level": {"−1.5 to 0 eV": 1.98, "−0.3 to 0 eV": 0.88, "0 to 0.3 eV": 0.47, "0 to 1.5 eV": 0.46}, "shares_at_the_fermi_level_percent": {"Ni 3d": 93, "As 4p": 3, "Al 3p": 1, "the rest": 3}, "states_at_the_fermi_level_per_eV_per_atom_of_its_element": {"Ni 3d": 0.69, "Al 3p": 0.056, "As 4s": 0.001, "As 4p": 0.13}}, "ground_state": {"method": "r²SCAN", "program": "our DFT code", "energy_above_hull_meV_per_atom": 34, "magnetic_order": "ferromagnetic", "kind_of_order_is_decided_in_this_method": false}, "notes_on_the_results": {"notes": ["Within 1.5 eV of the Fermi level the density of states, per eV and atom and averaged over about 0.1 eV, is highest (3.59) at −1.20 eV. It stays above half of that from −1.63 to −0.78 eV, which reaches beyond those 1.5 eV. Within 1.5 eV of the Fermi level it is lowest (0.30) at the upper end of that range.", "The remaining notes are on the crystal's structure and ground state.", "The magnetic order is undecided, since the lowest states are too close to rank with confidence. DFT often gives a metal weak moments that the real one lacks, so this one's may not be real."]}, "run_times": {"this_property": ["Our DFT code, r²SCAN single point with density of states (8 atoms, 490 k-points, 3,211-point k-mesh for the density of states, spin-polarised): 38 s on 16 vCPUs (AMD EPYC)."]}}